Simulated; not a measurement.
{"formula": "Y4CTe", "space_group": "C2/c", "property": "plasma frequency and Fermi velocity", "method": {"name": "r²SCAN", "program": "The DFT code and BoltzTraP2 26.3.1", "known_error": "In our tests on 28 metals, its plasma frequencies missed the measured ones by 13% in the median and were mostly too high, most of all in the magnets Fe and FeSn, at 1.7 and 2.6 times the measured."}, "notes": ["BoltzTraP2 interpolated the bands from 500 irreducible k-points. The sums over the Fermi surface are at 300 K, without spin–orbit coupling. The plasma frequency is Drude's, unscreened. All electrons are taken to have one mean free path λ, which isn't calculated. Correlations that make electrons heavier are left out.", "These are the figures of the magnetic order that is given, and can change much with that order."], "caution": "The crystal's structure or ground state is in some doubt; see the notes after the results.", "values": {"plasma_frequency_eV": 1.81, "rms_fermi_velocity_1e5_m_per_s": 2.31, "resistivity_times_mean_free_path_1e-16_ohm_m2": 36.7, "lowest_plasma_frequency_eV": 1.33, "highest_plasma_frequency_eV": 2.15, "resistivity_times_mean_free_path_along_best_axis_1e-16_ohm_m2": 26.1, "resistivity_times_mean_free_path_along_worst_axis_1e-16_ohm_m2": 65.2, "spin_polarisation_of_current_percent": 7}, "structure": {"cell": {"a": 8.325, "b": 14.311, "c": 6.374, "beta": 122.69}, "sites": [["Y", "8f", 0.1466, 0.2005, 0.1667], ["Y", "8f", 0.2094, 0.0519, 0.6979], ["C", "4e", 0, 0.0643, 0.25], ["Te", "4e", 0, 0.603, 0.25]], "relaxed_in": "r²SCAN", "starting_structure": "a calculated one from the Alexandria database"}, "ground_state": {"method": "r²SCAN", "program": "dft", "energy_above_hull_meV_per_atom": 98, "magnetic_order": "ferromagnetic", "kind_of_order_is_decided_in_this_method": false}, "notes_on_the_results": {"notes": ["The plasma frequency is 2.15 eV at 2° from c, 1.86 at 2° from the normal to the bc plane and 1.33 along b, with a root mean square of 1.81.", "The resistivity times λ is 26.1 × 10⁻¹⁶ Ω m² along c, 35.5 normal to the bc plane and 65.2 along b, with a harmonic mean of 36.7.", "The mean plasma frequency is 1.32 eV for the majority spin and 1.24 eV for the minority spin, which add in squares. In these sums the two spins have 0.38 and 0.25 states per eV and atom, with root-mean-square velocities of 2.17 and 2.51 × 10⁵ m/s. With one relaxation time, the current's spin polarisation is 7%, in favour of the majority spin.", "The remaining notes are on the crystal's structure and ground state.", "The magnetic order is undecided, since the lowest states are too close to rank with confidence. DFT often gives a metal weak moments that the real one lacks, so this one's may not be real."]}, "run_times": {"this_property": ["r²SCAN single point with band energies, 5 runs (12 atoms, 288 k-points, spin-polarised): from 53 s (bands at 201 k-points) to 74 s (bands at 500 k-points) on 16 vCPUs (AMD EPYC), summing to 5.0 min.", "BoltzTraP2, band interpolation and Boltzmann transport, 3 runs (12 atoms, 14 bands): from 3 s (77 irreducible k-points) to 4 s (500 irreducible k-points) on 4 vCPUs (Intel Xeon), summing to 11 s.", "Together these used 81 vCPU-minutes."]}}